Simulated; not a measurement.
{"formula": "C12H12CoS", "space_group": "C2", "property": "refractive index and optical absorption", "method": {"name": "r²SCAN+rVV10 by independent particles, moved to HSE06's gap, without excitons, local fields, phonons or spin–orbit coupling", "program": "dft", "known_error": "In our tests on three crystals of molecules or rare-gas atoms the refractive index was 6 to 9% too high, partly because their relaxed cells are denser than the measured ones."}, "notes": ["The onsets rest on HSE06's gap, which is too narrow in such crystals, and leave out excitons, which lower a real edge and so take back much of that error, or reverse it. In our two tests, that gap lay 0.3 and 0.4 eV above the measured edge of absorption.", "Coordinates of k are in the reciprocal axes of the conventional cell."], "caution": "Some of these results are doubtful; see the notes after them.", "structure": {"cell": {"a": 16.282, "b": 5.898, "c": 11.694, "beta": 117.72}, "sites": [["Co", "4c", 0.0453, 0.0092, 0.4432], ["C", "4c", 0.041, 0.1405, 0.2792], ["C", "4c", 0.0524, 0.3199, 0.3673], ["C", "4c", 0.0643, 0.6595, 0.9221], ["C", "4c", 0.1175, 0.9872, 0.3385], ["C", "4c", 0.1344, 0.275, 0.4835], ["C", "4c", 0.1743, 0.0701, 0.4656], ["C", "4c", 0.1845, 0.9385, 0.7491], ["C", "4c", 0.1899, 0.1536, 0.802], ["C", "4c", 0.1503, 0.5829, 0.0383], ["C", "4c", 0.1559, 0.3711, 0.0943], ["C", "4c", 0.2625, 0.7984, 0.8013], ["C", "4c", 0.2714, 0.223, 0.9075], ["H", "4c", 0.0176, 0.1212, 0.8155], ["H", "4c", 0.0062, 0.4614, 0.3513], ["H", "4c", 0.0078, 0.5378, 0.8938], ["H", "4c", 0.0402, 0.8218, -0.0596], ["H", "4c", 0.1286, 0.8344, 0.2965], ["H", "4c", 0.0775, 0.6858, 0.8396], ["H", "4c", 0.1306, 0.2662, 0.76], ["H", "4c", 0.0959, 0.2595, 0.0553], ["H", "4c", 0.1609, 0.376, 0.5703], ["H", "4c", 0.2354, 0.9874, 0.5387], ["H", "4c", 0.2592, 0.6322, 0.7598], ["H", "4c", 0.2743, 0.3886, 0.9499], ["S", "4c", 0.083, 0.8204, 0.6196]], "relaxed_in": "r²SCAN+rVV10", "starting_structure": "a measured one from the Crystallography Open Database"}, "values": {"refractive_index_at_long_wavelengths": 1.98, "electronic_permittivity": 3.92, "refractive_index_at_589_nm": 2.32, "refractive_index_at_589_nm_by_polarisation": {"along b": 1.94, "at 59° from c": 2.16, "at 31° from a": 2.77}, "birefringence_at_long_wavelengths": 0.186, "birefringence_at_589_nm": 0.83, "abbe_number": null, "onset_of_direct_absorption_at_1_per_μm_eV": 2.26, "onset_above_band_gap_eV": 0.08, "onset_of_direct_absorption_at_10_per_μm_eV": 2.26, "direct_absorption_at_589_nm_per_μm": 0, "efficiency_of_an_ideal_solar_cell_0.5_μm_thick_by_direct_absorption_percent": 14.6}, "ground_state": {"method": "r²SCAN+rVV10", "program": "dft", "energy_above_hull_meV_per_atom": 180, "magnetic_order": "none"}, "notes_on_the_results": {"notes": ["Every transition is moved up by 0.85 eV, which makes the least direct gap 2.26 eV, as in HSE06. The band gap in HSE06 is 2.18 eV, and without phonons nothing is absorbed between the two.", "The transition across r²SCAN+rVV10's least direct gap, at the zone-boundary point k = (0.5, 0.5, −0.5), is weak: its Kane energy 2|p|²/m is 0.19 eV, as a mean over polarisations. The first transition at that point whose mean Kane energy is 1 eV or more lies 2.98 eV higher. But absorption is strong just above that gap, so the transition across the least direct gap doesn't describe the edge.", "Some polarisation reaches 1 per μm at 2.26 eV, and at 2.70 eV all of them do, a spread of 0.44 eV. The first polarisation lies at 31° from a and the last at 29° from c, 2° apart. In between, the strongest absorption falls back to 0.76 per μm, at 2.59 eV.", "Up to 9 eV, the mean ε₂, smoothed by 0.1 eV, has 6 peaks, of which the lowest in energy and the most prominent are 2.8 at 2.3 eV, 2.4 at 3.4 eV, 2.8 at 4.3 eV and 5.1 at 6.0 eV.", "The mean index doesn't rise from 656 nm to 486, where it is 2.16 and 1.70, so it has no Abbe number.", "Sunlight (AM1.5G) offers 11.0 mA/cm² above the band gap of 2.18 eV, of which a film 500 nm thick on a mirror, with no reflection at its front, absorbs 8.5 by direct transitions. With only the radiative loss of a perfect absorber with that gap, a film's efficiency would be 14.6%.", "If this gap lies between the filled and the empty d levels of Co, HSE06 may overstate it, since in pyrite it sets such levels over 1 eV farther apart than GW does (Zhang and Jiang, 2021, Front. Chem. 9, 747972). The onsets would then be too high, and the index too low.", "The remaining notes are on the crystal's structure and ground state.", "The crystal's relaxation moved far from the starting structure.", "Its volume ends 6% smaller and its cell's a ends 6% shorter than in the measured structure from which it began. The calculation leaves out thermal and zero-point expansion.", "In our tests on crystals of molecules, so narrow a gap in r²SCAN+rVV10 was typically 40 to 50% narrower than HSE06's."]}, "run_times": {"this_property": ["HSE06 single point with band energies (52 atoms, 36 k-points, bands at 3 k-points): 79 s on 32 vCPUs (Intel Xeon).", "r²SCAN+rVV10 single point with independent-particle optics (52 atoms, 36 k-points, 216 bands, k·p interpolation between the k-points): 69 s on 16 vCPUs (Intel Xeon).", "r²SCAN+rVV10 single point with independent-particle optics (52 atoms, 36 k-points, 1 k-point for the optics, 72 empty bands): 42 s on 16 vCPUs (Intel Xeon).", "Together these used 72 vCPU-minutes."]}}